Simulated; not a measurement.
{"formula": "Zr3PTe3", "space_group": "P2_1/m", "property": "Bader charges", "method": {"name": "r²SCAN+rVV10, with Bader's analysis of the density", "program": "our DFT code", "known_error": "In our tests on over 100 crystals, our DFT code's and VASP's mean charges of an element differed by 0.01 e in the median, and by about 0.3 e at most, in perchlorates, where our DFT code's match a calculation with all the electrons."}, "notes": ["Sites are numbered by element in the order of the structure's list, and are given only where an element's atoms differ by 0.05 e or more.", "A Bader charge is not an oxidation state: in a salt it's usually smaller, and in an alloy it also counts how the atoms share the space.", "Our own script averages the atoms' charges, and gives any maximum of the density on a bond between two like atoms of a non-metal or metalloid to those atoms.", "Electrons between the atoms, as in an electride, count as an atom's unless the density has a maximum there.", "The values leave out spin–orbit coupling."], "values": {"mean_charges_e": {"Zr": 1.64, "P": -2.0, "Te": -0.98}, "charges_of_unlike_sites_e": {"Zr1": 1.61, "Zr2": 1.69, "Zr3": 1.64, "Te1": -0.99, "Te2": -1.07, "Te3": -0.88}, "mean_basin_volumes_Å3": {"Zr": 14.9, "P": 24.2, "Te": 35.7}}, "structure": {"cell": {"a": 8.064, "b": 3.915, "c": 11.157, "beta": 90.06}, "sites": [["Zr", "2e", 0.0958, 0.25, 0.1135], ["Zr", "2e", 0.1155, 0.25, 0.6505], ["Zr", "2e", 0.6776, 0.25, 0.1213], ["P", "2e", 0.1156, 0.25, 0.8802], ["Te", "2e", 0.1489, 0.25, 0.3776], ["Te", "2e", 0.6173, 0.25, 0.865], ["Te", "2e", 0.6245, 0.25, 0.3756]], "relaxed_in": "r²SCAN+rVV10", "starting_structure": "a calculated one from the Alexandria database"}, "ground_state": {"method": "r²SCAN+rVV10", "program": "our DFT code", "energy_above_hull_meV_per_atom": 9, "magnetic_order": "none"}, "run_times": {"this_property": ["Our DFT code, r²SCAN+rVV10 single point with Bader charges (14 atoms, 264 k-points): 38 s on 16 vCPUs (Intel Xeon)."]}}